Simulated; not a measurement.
{"formula": "MnSc2S4", "space_group": "Fd-3m", "property": "orbital make-up of the electronic states", "method": {"name": "r²SCAN, with Löwdin's projections of the states", "program": "our DFT code", "known_error": "In our tests on 61 crystals, our DFT code and VASP agreed within 0.05 eV on a centre and 1 point on a share nine times in ten, but another choice of orbitals often changes a share by 10 to 60% of itself, and typically moves a centre by 0.1 eV, or by 0.3 for an early metal's d and 0.7 for a metal's p."}, "notes": ["Our DFT code projects the states on free atoms' orbitals, made orthogonal by Löwdin's method, and our own script averages over energy, so counts and shares are approximate.", "A shell's centre is the mean energy of the middle 80% of its filled states, over all its element's atoms, and its marks are the means around their 10% and 90% points. Its count includes its share of the bonds, so a formally empty shell has one too.", "Energies are from the valence-band top, and states are counted down to −12 eV, or −17 for Sc 3d and S 3p. A shell may have gaps between its marks, so its centre is a mean and needn't be a level. Weight in a distant band can pull a mark far out, and the centre too.", "The shares of the highest filled and the lowest empty state are means over any states that are degenerate with them. Those within 0.3 eV can differ, since a flatter band nearby can outweigh that state.", "The rest of the states lies in shells that aren't named, such as most elements' outer s, or in no orbital, as between the atoms. Most metals' empty p shells aren't projected on, so their neighbours' counts and shares take in part of that weight.", "The d shell of Sc is wide enough to take in part of the neighbours' states, so its weight in the filled states can be too high.", "The remaining notes are on the crystal's structure and ground state.", "r²SCAN can choose the wrong magnetic order, or give one to a crystal that really has none."], "caution": "The crystal's structure or ground state is in some doubt; see the notes after the results.", "values": {"filled_shells": {"Mn 3d": {"electrons_per_atom": 5.3, "centre_eV": -2.49, "lower_mark_eV": -3.9, "upper_mark_eV": -0.8}, "Sc 3d": {"electrons_per_atom": 1.6, "centre_eV": null, "lower_mark_eV": null, "upper_mark_eV": -1.1}, "S 3p": {"electrons_per_atom": 4.9, "centre_eV": -2.42, "lower_mark_eV": -4.0, "upper_mark_eV": -0.9}}, "shares_within_0.3_eV_of_the_valence_band_top_percent": {"S 3p": 71, "Mn 3d": 21, "Sc 3d": 5, "the rest": 3}, "shares_within_0.3_eV_of_the_conduction_band_bottom_percent": {"Sc 3d": 76, "Mn 3d": 7, "S 3p": 4, "the rest": 13}, "shares_of_the_highest_filled_state_percent": {"S 3p": 75, "Mn 3d": 20, "Sc 3d": 3, "the rest": 2}, "shares_of_the_lowest_empty_state_percent": {"Sc 3d": 73, "S 3p": 3, "the rest": 23}}, "structure": {"origin_choice": 2, "cell": {"a": 10.605}, "sites": [["Mn", "8a", 0.125, 0.125, 0.125], ["Sc", "16d", 0.5, 0.5, 0.5], ["S", "32e", 0.2566, 0.2566, 0.2566]], "relaxed_in": "r²SCAN", "starting_structure": "a measured one from the Crystallography Open Database"}, "ground_state": {"method": "r²SCAN", "program": "our DFT code", "energy_above_hull_meV_per_atom": 0, "magnetic_order": "antiferromagnetic"}, "notes_on_the_results": {"notes": ["Part of Sc 3d lies far down, among the s bands, which pull its lower mark down to −9.4 eV, and can pull its centre too, which comes out at −2.87 eV, so neither is given as a value.", "The remaining notes are on the crystal's structure and ground state.", "Without a U, the gap in r²SCAN of a compound with moments on an open d shell can be several times too narrow."]}, "run_times": {"this_property": ["Our DFT code, r²SCAN single point with density of states (28 atoms, 48 k-points, 384-point k-mesh for the density of states, spin-polarised): 60 s on 16 vCPUs (AMD EPYC)."]}}